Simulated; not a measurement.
{"formula": "BaDy2Se4", "space_group": "Pnma", "property": "band gap", "method": {"name": "HSE06, without phonons or spin–orbit coupling", "program": "our DFT code", "known_error": "In our tests on six semiconductors with 4f electrons in the core, HSE06's gap was narrower than the measured one, mostly an edge of absorption, by 0.35 eV on average and by up to 0.6."}, "notes": ["Real 4f levels can lie within the gap, and absorb light below it.", "The remaining notes are on the crystal's structure and ground state.", "Dy is calculated as trivalent, with its 4f electrons held in the core, so their moment and levels are left out. Its PAW file is pslibrary's, regenerated with an added f projector that was set by agreement with VASP."], "structure": {"cell": {"a": 12.709, "b": 4.171, "c": 15.066}, "sites": [["Ba", "4c", 0.2408, 0.25, 0.1645], ["Dy", "4c", 0.065, 0.25, 0.3916], ["Dy", "4c", 0.0793, 0.25, 0.9002], ["Se", "4c", 0.0851, 0.25, 0.5774], ["Se", "4c", 0.2934, 0.25, 0.837], ["Se", "4c", 0.3735, 0.25, 0.5251], ["Se", "4c", 0.4762, 0.25, 0.2831]], "relaxed_in": "r²SCAN+rVV10", "starting_structure": "a calculated one from the Materials Project"}, "values": {"band_gap_eV": 2.09, "gap_type": "direct", "valence_top_at": "Γ", "conduction_bottom_at": "Γ", "least_direct_gap_eV": 2.09}, "ground_state": {"method": "r²SCAN+rVV10", "program": "our DFT code", "energy_above_hull_meV_per_atom": 0, "band_gap_eV": 1.67, "magnetic_order_without_4f_moments": "none"}, "run_times": {"this_property": ["Our DFT code, HSE06 single point with band energies (28 atoms, 10 k-points, bands at 2 k-points): 4.8 min on 32 vCPUs (Intel Xeon)."]}}